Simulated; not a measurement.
{"formula": "In2GaBi", "space_group": "P4/mmm", "property": "Bader charges", "method": {"name": "r²SCAN+rVV10, with Bader's analysis of the density", "program": "our DFT code", "known_error": "In our tests on over 100 crystals, our DFT code's and VASP's mean charges of an element differed by 0.01 e in the median, and by about 0.3 e at most, in perchlorates, where our DFT code's match a calculation with all the electrons."}, "notes": ["A Bader charge is not an oxidation state: in a salt it's usually smaller, and in an alloy it also counts how the atoms share the space.", "Our own script averages the atoms' charges, and gives any maximum of the density on a bond between two like atoms of a non-metal or metalloid to those atoms.", "Electrons between the atoms, as in an electride, count as an atom's unless the density has a maximum there.", "The values leave out spin–orbit coupling."], "caution": "The crystal's structure or ground state is in some doubt; see the notes after the results.", "structure": {"cell": {"a": 3.499, "c": 8.264}, "sites": [["In", "2g", 0, 0, 0.2171], ["Ga", "1c", 0.5, 0.5, 0], ["Bi", "1d", 0.5, 0.5, 0.5]], "relaxed_in": "r²SCAN+rVV10", "starting_structure": "a calculated one from the Alexandria database"}, "values": {"mean_charges_e": {"In": 0.17, "Ga": -0.15, "Bi": -0.18}, "mean_basin_volumes_Å3": {"In": 24.2, "Ga": 21.3, "Bi": 31.4}}, "ground_state": {"method": "r²SCAN+rVV10", "program": "our DFT code", "energy_above_hull_meV_per_atom": 117, "magnetic_order": "none"}, "notes_on_the_results": {"notes": ["The remaining notes are on the crystal's structure and ground state.", "The crystal's relaxation moved far from the starting structure."]}, "run_times": {"this_property": ["Our DFT code, r²SCAN+rVV10 single point with Bader charges (4 atoms, 2,028 k-points): 36 s on 4 vCPUs (Intel Xeon)."]}}